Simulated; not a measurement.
{"formula": "RbAgUSe3", "space_group": "Cmcm", "property": "Bader charges", "method": {"name": "r²SCAN+rVV10, with Bader's analysis of the density", "program": "our DFT code", "known_error": "In our tests on over 100 crystals, our DFT code's and VASP's mean charges of an element differed by 0.01 e in the median, and by about 0.3 e at most, in perchlorates, where our DFT code's match a calculation with all the electrons."}, "notes": ["Sites are numbered by element in the order of the structure's list, and are given only where an element's atoms differ by 0.05 e or more.", "A Bader charge is not an oxidation state: in a salt it's usually smaller, and in an alloy it also counts how the atoms share the space.", "Our own script averages the atoms' charges, and gives any maximum of the density on a bond between two like atoms of a non-metal or metalloid to those atoms.", "The values leave out spin–orbit coupling.", "The remaining notes are on the crystal's structure and ground state.", "A partly filled 5f shell has several states in r²SCAN, and a calculation can end in one that is up to 0.1 eV per atom above the lowest, with another gap and another ranking of the magnetic orders.", "The ground state's moments on uranium are the spins alone, without the orbital moments that spin–orbit coupling brings. The real moments on uranium, and their order, may be quite different, or they may vanish.", "r²SCAN puts the filled 5f levels of uranium too high and the empty ones too low, so the real gap may be much wider than r²SCAN's.", "With spin–orbit coupling a gap in r²SCAN+rVV10 is usually too narrow, so it needn't be nearer the real one than the gap without.", "r²SCAN+rVV10 can choose the wrong magnetic order, or give one to a crystal that really has none."], "caution": "The crystal's structure or ground state is in some doubt; see the notes after the results.", "values": {"mean_charges_e": {"Rb": 0.81, "Ag": 0.16, "U": 1.97, "Se": -0.98}, "charges_of_unlike_sites_e": {"Se1": -0.95, "Se2": -1.0}, "mean_basin_volumes_Å3": {"Rb": 27.7, "Ag": 20.7, "U": 20.7, "Se": 33.8}}, "structure": {"cell": {"a": 4.262, "b": 14.759, "c": 10.844}, "sites": [["Rb", "4c", 0, 0.2536, 0.25], ["Ag", "4c", 0, 0.5424, 0.25], ["U", "4a", 0, 0, 0], ["Se", "4c", 0, 0.9352, 0.25], ["Se", "8f", 0, 0.3731, 0.5408]], "relaxed_in": "r²SCAN+rVV10", "starting_structure": "a measured one from the Crystallography Open Database"}, "ground_state": {"method": "r²SCAN+rVV10", "program": "our DFT code", "energy_above_hull_meV_per_atom": 0, "magnetic_order": "ferromagnetic", "kind_of_order_is_decided_in_this_method": false}, "notes_on_the_results": {"notes": ["The remaining notes are on the crystal's structure and ground state.", "The magnetic order is undecided, since the lowest states are too close to rank with confidence.", "The magnetic order is in doubt, since the runs that ranked the orders may have filled the orbitals differently."]}, "run_times": {"this_property": ["Our DFT code, r²SCAN+rVV10 single point with Bader charges (12 atoms, 120 k-points, spin-polarised): 4.0 min on 16 vCPUs (AMD EPYC)."]}}